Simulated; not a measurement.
{"step": "Ir(C2H4)2(acac)* + O* → Ir(C2H4)2* + CH3C(O)2CHC(CH3)O*", "abbreviations": {"acac": "acetylacetonate, C5H7O2"}, "face": "Ir(100)", "about": "Part of a network of reactions for the thermal atomic layer deposition of Ir on itself. The slab was cut from the crystal at rev-vdW-DF2's lattice (a = 3.859 Å), and is 7.7 Å thick, with its lowest 60% of atoms held. In rev-vdW-DF2 its surface energy is 22% above that of the lowest face that was tried, (111). In rev-vdW-DF2's tests of this slab with Cl, CO and an adatom, a finer k-mesh than the energies' moved an energy of adsorption by up to 0.009 eV (0.5%), a wider cell (where the site was the same) by 0.02 eV (0.9%), and more held layers by 0.06 eV (3.3%), where the percentages are of those energies' mean size. This face is as it was cut. A real clean Ir(100) takes on a denser, nearly hexagonal top layer, which many adsorbates undo, and which wasn't calculated.", "method": "Plane-wave PAW DFT in our DFT code. rev-vdW-DF2 made the structures and vibrations, from starts that learned potentials proposed, and r²SCAN+rVV10, optB88-vdW and RPBE are single points on those structures. optB88-vdW is close kin to rev-vdW-DF2, so their agreement shows little, and RPBE has no dispersion, so it binds large fragments too weakly. A star marks what is adsorbed. Each fragment is alone in its cell on a clean face, where a film that grows is crowded and rough. Energies are electronic, with no zero-point energy unless they say so. The slab is Ir125, with its lowest 75 atoms held, in a cell of 1.86 nm² by 25 Å, with a dipole correction. Its k-mesh is 2×2 shifted for structures and 3×3 shifted for energies, which are extrapolated from a Gaussian smearing of 0.2 eV. Each energy had a search for lower electronic states. rev-vdW-DF2's also tested for a magnet, and the other methods have spin only where it found one. Wavenumbers are with the slab held still, so by the reduced mass the stretch of a bond to one of its atoms is too low, by up to about half where that atom is much the lighter. Reactants and products are each at their lowest found, and apart, from runs that aren't among those timed here. For a metal complex that any cycle doses, a whole silane, H2, O2, O3 and N2O, that is only among the forms in which it lands from the gas. Atoms count as bonded within 1.22 times the sum of their covalent radii plus 0.1 Å, and hollows of different stacking aren't told apart.", "search": "The learned potential PET-MAD began 64 scans, and refined the lowest. Another learned potential climbed from 32 copies of the lowest tops. DFT tried 2 of the lowest paths, and a lower one may exist. Moves between sites and conformers are taken to be faster than the step. One calculator jumped between all these structures, which is the likely cause of any warning on its trajectory's energy.", "known_errors": ["Against 15 barriers of small molecules on Ru, Rh, Ir and NiAl, derived from measurements (three are those of functionals that match molecular beams, one of them RPBE), the mean absolute error was 0.41 eV (46% of the mean size) in rev-vdW-DF2, 0.50 (55%) in r²SCAN+rVV10, 0.35 (39%) in optB88-vdW and 0.16 (18%) in RPBE. On average rev-vdW-DF2 put the 7 from the gas 0.56 eV (77%) too low, the 5 splittings on the surface 0.29 eV (31%) too low and the 3 recombinations 0.28 eV (22%) too high. In rev-vdW-DF2, 29 differences between them of over 0.2 eV (0.87 on average) were 58% off, and 86% had the right sign. So rev-vdW-DF2 missed our pass mark (0.2 eV and 25%, with differences under 50% off and 85% right in sign). RPBE met it. Trends between faces are barely tested. No measured case had a halogen, a precursor or a large ligand, or was on Mo or a silicide.", "In all 26 whole reactions that were checked against tabulated enthalpies (of metal halides, carbonyls and RuO₄), all four methods put the way from the gaseous precursor to the film too far uphill, by a mean 1.6 to 1.9 eV a molecule (47% to 57% of the mean size). Their spread doesn't show this error, and how it's shared among the steps is unknown.", "A random 162 steps were searched again on PET-MAD alone, about three times as hard and from another seed. In rev-vdW-DF2 its top was over 0.1 eV lower (about 14% of a typical barrier) in 24, and that much higher in 11. Only 10 of the lower ones were converged saddles that lead to the products, and those were at most 0.5 eV lower.", "As a test of the program alone, VASP made r²SCAN+rVV10 single points on the same structures for 1099 steps of smaller fragments without spin. Its barriers differed from our DFT code's by a mean 0.004 eV (0.6% of their mean size), and by at most 0.03."], "outcome": "On the lowest proposed path DFT couldn't converge this step's saddle, so the barrier is only an estimate, which may be too high or too low. The top is no stationary point: DFT relaxed it with its reacting coordinates held where PET-MAD's path was highest, and with springs on any other bond within the adsorbate that was about to part. Its distances from the slab were held too, as a first relaxation slid away from that point or was otherwise unsound. ", "reaction_energy_eV": {"rev-vdW-DF2": -0.84, "optB88-vdW": -0.76, "RPBE": -0.82, "signs": "agree"}, "in_rev-vdW-DF2": {"apart": {"Ir(C2H4)2(acac)*": "Ir to 4 Ir; C to 1 Ir (×3); H to 1 Ir; O to 1 Ir", "O*": "O to 2 Ir", "Ir(C2H4)2*": "Ir to 4 Ir; C to 1 Ir (×2)", "CH3C(O)2CHC(CH3)O*": "C to 1 Ir (×2); O to 2 Ir (×2); O to 1 Ir"}, "at_the_top": {"bonds_to_the_slab_Å": {"Ir1–Ir(s)": [2.59, 2.62, 2.67, 2.85], "C8–Ir(s)": [2.41], "O19–Ir(s)": [2.13], "C20–Ir(s)": [2.15], "O28–Ir(s)": [1.94, 2.01]}, "own_bonds_Å": {"Ir1–C2": 2.15, "Ir1–C5": 2.32, "C2–C5": 1.42, "Ir1–C8": 2.18, "Ir1–C11": 2.12, "C8–C11": 1.43, "C14–C18": 1.5, "C18–O19": 1.28, "C18–C20": 1.49, "C20–C22": 1.5, "C22–C23": 1.51, "Ir1–O27": 2.31, "C22–O27": 1.26}, "bader_charge_e": -0.71, "bader_charges_e": {"Ir1": 0.47, "C2": -0.09, "C5": -0.13, "C8": -0.18, "C11": -0.07, "C14": 0.03, "C18": 0.84, "O19": -1.07, "C20": -0.13, "C22": 0.85, "C23": 0.0, "O27": -1.1, "O28": -0.8}, "work_function_eV": {"clean": 5.81, "with_it": 4.66}, "d_band_centre_of_the_bonded_atoms_when_clean_eV": -2.03, "largest_move_of_a_slab_atom_Å": 0.14, "structure_Å": "Ir1 0.00 0.00 1.91; C2 -1.01 -0.65 3.70; H3 -0.33 -1.17 4.38; H4 -1.51 0.22 4.13; C5 -1.68 -1.40 2.69; H6 -2.70 -1.09 2.43; H7 -1.46 -2.46 2.61; C8 1.53 -1.44 2.48; H9 1.10 -2.27 3.04; H10 2.37 -1.78 1.79; C11 1.77 -0.16 3.07; H12 2.58 0.46 2.66; H13 1.56 0.00 4.13; C14 -3.50 2.51 3.82; H15 -2.78 2.43 4.66; H16 -4.03 3.46 3.92; H17 -4.21 1.68 3.87; C18 -2.75 2.46 2.52; O19 -2.49 1.30 2.04; C20 -1.82 3.58 2.19; H21 -2.15 4.54 2.63; C22 -0.46 3.24 2.73; C23 0.35 4.39 3.26; H24 0.13 4.49 4.34; H25 0.10 5.33 2.76; H26 1.43 4.17 3.15; O27 -0.02 2.08 2.91; O28 -4.40 2.72 1.40; Ir(s) -1.55 1.24 0.13; Ir(s) -1.61 -1.49 0.09; Ir(s) 1.20 1.31 0.03; Ir(s) 1.17 -1.48 0.10; Ir(s) -1.56 4.00 0.11; Ir(s) -4.39 1.22 0.06; Ir(s) -4.34 4.13 0.07"}}, "notes": ["Whatever has over nine atoms other than H is in a wider cell than the rest. Each energy is taken against its own cell's clean slab."], "doubts": ["Some of these results are doubtful; see the notes after them."], "notes_on_the_results": {"doubts": ["Ir(C2H4)2* is 0.21 eV higher in rev-vdW-DF2 in the lowest pose found with no bond past the usual limit."]}, "run_times": ["a search for a fragment's poses with the learned potential PET-MAD (152 atoms): 2,824 s on 16 vCPUs (AMD EPYC).", "a search for a step's saddles with the learned potential PET-MAD (153 atoms): 9,470 s on 16 vCPUs (AMD EPYC).", "rev-vdW-DF2 search for a saddle and its ends in our DFT code, with the learned potential PET-MAD choosing the steps (153 atoms): 3,442 s on 16 vCPUs (AMD EPYC).", "rev-vdW-DF2 relaxation of a slab in our DFT code (125 atoms): 186 s on 16 vCPUs (Intel Xeon).", "a run of our DFT code that needed more memory, 2 runs (125 to 153 atoms): 450 to 963 s each on 16 vCPUs (Intel Xeon).", "rev-vdW-DF2 single point on a slab in our DFT code, with a search for lower electronic states, 2 runs (125 to 153 atoms): 593 to 863 s each on 32 vCPUs (AMD EPYC, Intel Xeon).", "r²SCAN+rVV10 single point on a slab in our DFT code, with a search for lower electronic states, 2 runs (125 to 153 atoms): 405 to 1,117 s each on 16 vCPUs (AMD EPYC, Intel Xeon).", "optB88-vdW single point on a slab in our DFT code, with a search for lower electronic states, 2 runs (125 to 153 atoms): 155 to 622 s each on 16 vCPUs (AMD EPYC, Intel Xeon).", "RPBE single point on a slab in our DFT code, with a search for lower electronic states, 2 runs (125 to 153 atoms): 202 to 231 s each on 16 vCPUs (Intel Xeon).", "rev-vdW-DF2 single point on a slab in our DFT code, with a search for lower electronic states (125 atoms): 291 s on 16 vCPUs (Intel Xeon).", "searches for saddles and their ends with a learned potential, and not DFT (153 atoms): 37 s on one shared H100.", "rev-vdW-DF2 relaxation of a held top in our DFT code, with the learned potential PET-MAD choosing the steps (153 atoms): 218 s on 16 vCPUs (AMD EPYC).", "rev-vdW-DF2 force constants of an adsorbate by finite differences in our DFT code, 5 runs (153 atoms): 1,227 to 3,362 s each on 16 vCPUs (AMD EPYC, Intel Xeon)."]}